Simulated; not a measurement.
{"property": "core-level binding energies and their shifts (XPS)", "surface": "hydroxylated monoclinic HfO₂(-111), with 2.3 terminal OH and 2.3 bridging OH per nm²", "species": "GeCl4 (germanium tetrachloride), after a reaction on the surface. It is split into Cl3Ge (bonded to the surface's Hf and O) and Cl (bonded to the surface's Hf). Within the adsorbate 1 Ge–Cl bond opened. Within the slab 1 O–H bond opened and 1 O–H bond formed.", "structure_from": "r²SCAN+rVV10 in our DFT code relaxed it, after a search with a learned potential. That search was for the whole adsorbate and met this product on the way, so other products may lie lower, and the barrier to it wasn't calculated. In that functional it lies at -2.00 eV from the clean slab and the free adsorbate.", "series": ["Core levels of the products of the adsorption of the compounds MCl4 on hydroxylated monoclinic HfO₂(-111), with 2.3 terminal OH and 2.3 bridging OH per nm², changing the central atom M", "Core levels of the products of the adsorption of GeCl4 on hydroxylated crystalline oxides, changing the oxide", "Core levels of the products of the adsorption of GeCl4 on the metals, nitrides and oxides that meet in selective deposition, changing the surface", "Core levels of the products of the adsorption of GeCl4 on monoclinic HfO₂(-111), changing how the surface is ended"], "slab": "The slab was cut from the bulk crystal, with 3 trilayers, of which the lowest is held. Water was split on it, at places that were sought with the learned potential PET-MAD and ranked in r²SCAN+rVV10. Its back has the same ending, which is held too. Here its cell has 12 H, 78 O, 36 Hf, Ge and 4 Cl in all, on 1.31 nm², which makes 0.76 of the added species per nm². A terminal OH can lean over to bridge two Hf at almost no change of energy, so an adsorbate can move it. On the like face of ZrO₂ every OH is bridging.", "definition": "A binding energy is the energy that takes one electron out of that atom's core shell, with the other electrons relaxed and the nuclei held, as in the main line of an X-ray photoelectron spectrum (XPS). It counts from the clean face's vacuum level, with the substrate's own lines held where they are on the clean face, as spectra are aligned in practice. A measured spectrum counts from the sample's Fermi level, and so lies several eV lower, so it's the distances between the lines here, the substrate's included, that compare with one. A shift is this line less the other, so that a positive one is a higher binding energy. Its initial-state part is the change in the depth of the shell's Kohn–Sham level without a hole, and its final-state part is the rest, which is negative where the hole is better screened. Satellites, multiplets and vibrations are left out.", "method": "Plane-wave PAW DFT in VASP 6.6.1, in r²SCAN, HSE06 and PBEsol, all on that one structure, with a cutoff of 450 eV, real-space projectors, Gaussian smearing of 0.05 eV, the Γ point, and the Coulomb kernel cut off across the vacuum. The PAW files are H, O, Hf_sv_GW, Ge_d and Cl_GW. Each energy is the difference of two self-consistent total energies, with and without the hole (ΔSCF). The hole is spherical and has no spin, and the rest of the core is frozen. The runs have no spin. The electron leaves the slab. Our own classical correction turns the thin slab, with a hole in every cell, into a thick solid with one hole. It treats the hole as a charge in a layered dielectric (after Komsa and Pasquarello, Phys. Rev. Lett. 110, 095505, 2013), whose permittivity is the slab's own answer to a field in r²SCAN. With a hole the bands' fillings are held, with few or no empty bands, so VASP's warnings of too few bands and of their order are expected. The energy is minimised until a step gains under 3 meV, or for at most 16 steps (twice, if those still gain over 30), in PBEsol from the ground state's orbitals, and then in each other functional from the last one's. That aims at the state which grows out of the ground state, though where the hole pulls an empty level down, electrons can drift into it. Ge's 3d shell is in the valence, so a hole in its 3p shell stands in for one in 3d. Charges are Bader's, from critic2, and count the hole's own. They're only a rough guide to a shift, since a hole makes its atom's basin swell, and the border between two atoms of one element moves easily. So a species' gain of Bader electrons overstates what the hole draws from the slab, most of all where its atom is bonded to the surface. A bond here is a distance within about 0.4 Å of the sum of two covalent radii.", "scale": "The calculation gives only differences, so each functional is made to match one measured line of each element, which no shift depends on: Ge 3d5/2 at 36.85 eV in GeH4 gas (our estimate from the unresolved doublet's 36.9 eV in Perry and Jolly, 1973, on a later calibration); Cl 2p3/2 at 207.39 eV in HCl gas (as given by Beach, 1985); Hf 4f7/2 at 14.2 eV from the Fermi level in hafnium (as given by the X-Ray Data Booklet), with HSE06 made to match r²SCAN on HfCl4 gas instead; O 1s at 539.9 eV in H2O gas (as given by Ozaki et al., 2016). ", "known_errors": "Our lab check was on OH, water and small molecules on oxides, half of them on TiO₂. r²SCAN missed 14 measured shifts between two lines of one element in one sample by 0.30 eV on average, or 11% of their mean size (HSE06 by 0.31 eV and PBEsol by 0.29 eV), and by 1.1 at most, and had the right sign in 14 of the 14 of 0.2 eV or more. It missed 4 distances between lines of unlike elements by 0.34 eV on average, or 0.16% (HSE06 by 0.26 eV and PBEsol by 0.53 eV), and by 0.5 at most. That met our own marks. It had no case like this one, with such a species on this sort of substrate, so these values' errors may be larger. A transition metal's own line in a compound is less sure: r²SCAN missed 6 measured shifts of Ti, Cr, Fe and Co between gases by 0.45 eV on average, or 18% (HSE06 by 0.30 eV). The scale of Hf is set in a metallic crystal, and carries over to other materials less well. On such scales r²SCAN's binding energies of gases were off from measurements by -0.1 to +0.1 eV for Sn, -1.2 to -0.3 eV for Ti, -1.1 to -0.3 eV for Cr, +0.3 to +0.4 eV for Fe and +0.2 to +0.9 eV for Co (at most 0.3%), and no other element was tested. A distance between such a line and another element's has that error too, and shifts between like compounds should be surer. On the molecules by which we chose the PAW files, r²SCAN's shifts differed on average from those of all-electron PySCF, whose whole core relaxes, by 0.04 eV for Ge (1%; 5 molecules; 0.10 eV in the final-state part alone), 0.09 eV for Cl (3%; 7 molecules; 0.03 eV in the final-state part alone), 0.04 eV for Hf (2%; 3 molecules; 0.25 eV in the final-state part alone) and 0.03 eV for O (2%; 8 molecules; 0.05 eV in the final-state part alone). In tests on a few insulators and semiconductors, a line moved by 0.03 eV on average and 0.16 at most with the holes twice as far apart, at the same coverage (21 holes, in PBEsol); by 0.03 eV on average and 0.10 at most with a thicker slab (9 holes, in PBEsol); by 0.01 eV on average and 0.08 at most with a finer k-mesh (15 holes, in PBEsol); by 0.03 eV on average and 0.13 at most with a cutoff of 600 eV and exact projectors (9 holes, in r²SCAN). Between our thin slabs of one compound, the distance of the substrate's own lines from each other varies by up to about 0.4 eV (0.7 in SrTiO₃). No shift of a surface species from a free molecule was checked against measurements, and such a one also has the error of the face's vacuum level. The lines are for this coverage, and include the field of the species in the other cells. In three PBEsol tests outside metals, a quarter of the coverage moved a line by 0.14 to 0.37 eV, or 14 to 27% of the species' change to the vacuum level. A line also depends on its structure: bonds 0.02 Å shorter moved one molecule's Hf 4f by 0.22 eV.", "substrate": {"about": "Its own lines are of a hole on one atom near the clean slab's middle, which is only 5 Å under its outermost atoms, moved by their initial-state shifts to the mean of that element's atoms there.", "binding_energy_eV": {"Hf 4f7/2": {"r²SCAN": 21.33, "HSE06": 21.31, "PBEsol": 20.97}, "O 1s": {"r²SCAN": 535.2, "HSE06": 535.2, "PBEsol": 535.35}}, "standard_deviation_of_those_atoms'_levels_in_r²SCAN_eV": {"Hf": 0.05, "O": 0.21}, "electronic_permittivity_in_the_slab's_middle_in_r²SCAN": 4.5, "change_of_the_vacuum_level_from_the_clean_face's_in_r²SCAN_eV": 0.73}, "lines": [{"line": "Ge 3d5/2", "atom": "Ge1", "which_is": "Ge in Cl3Ge, bonded to 3 Cl, and to 3 O of the surface", "atoms_like_it_with_itself": 1, "bond_lengths_ang": {"Cl": [2.18, 2.28, 2.37], "surface O": [1.82, 2.01, 2.03]}, "height_over_the_clean_face's_outermost_heavy_atom_ang": 0.1, "binding_energy_eV": {"r²SCAN": 36.81, "HSE06": 36.99, "PBEsol": 36.64}, "shifts": [{"from": "free GeCl4's Ge bonded to 4 Cl", "eV": {"r²SCAN": -2.61, "HSE06": -2.53, "PBEsol": -2.62}, "initial-state_part_in_r²SCAN_eV": -1.18, "final-state_part_in_r²SCAN_eV": -1.43}], "in_r²SCAN": {"bader_charge_without_and_with_the_hole_e": [2.16, 2.23], "species'_gain_of_bader_electrons_with_the_hole": 0.43, "correction_for_the_hole's_images_already_included_eV": 2.52}}, {"line": "Cl 2p3/2", "atom": "Cl2", "which_is": "Cl, bonded to Hf of the surface", "atoms_like_it_with_itself": 1, "bond_lengths_ang": {"surface Hf": [2.55]}, "hydrogen_bonds": ["accepted from O, 1.95 Å from the H"], "height_over_the_clean_face's_outermost_heavy_atom_ang": 0.8, "binding_energy_eV": {"r²SCAN": 202.89, "HSE06": 202.86, "PBEsol": 202.98}, "shifts": [{"from": "free GeCl4's Cl bonded to Ge", "eV": {"r²SCAN": -3.63, "HSE06": -3.67, "PBEsol": -3.52}, "initial-state_part_in_r²SCAN_eV": -2.46, "final-state_part_in_r²SCAN_eV": -1.17}], "in_r²SCAN": {"bader_charge_without_and_with_the_hole_e": [-0.7, 0.05], "species'_gain_of_bader_electrons_with_the_hole": 0.22, "correction_for_the_hole's_images_already_included_eV": 2.56}}, {"line": "Cl 2p3/2", "atom": "Cl3", "which_is": "Cl in Cl3Ge, bonded to Ge, and to Hf of the surface", "atoms_like_it_with_itself": 2, "bond_lengths_ang": {"Ge": [2.37], "surface Hf": [2.76]}, "height_over_the_clean_face's_outermost_heavy_atom_ang": 1.0, "binding_energy_eV": {"r²SCAN": 203.75, "HSE06": 203.76, "PBEsol": 203.77}, "shifts": [{"from": "free GeCl4's Cl bonded to Ge", "eV": {"r²SCAN": -2.77, "HSE06": -2.78, "PBEsol": -2.73}, "initial-state_part_in_r²SCAN_eV": -1.27, "final-state_part_in_r²SCAN_eV": -1.5}], "in_r²SCAN": {"bader_charge_without_and_with_the_hole_e": [-0.59, 0.06], "species'_gain_of_bader_electrons_with_the_hole": 0.26, "range_of_the_like_atoms'_initial-state_shifts_from_this_one_eV": [0.0, 0.3], "correction_for_the_hole's_images_already_included_eV": 2.6}}, {"line": "Cl 2p3/2", "atom": "Cl4", "which_is": "Cl in Cl3Ge, bonded to Ge", "atoms_like_it_with_itself": 1, "bond_lengths_ang": {"Ge": [2.18]}, "height_over_the_clean_face's_outermost_heavy_atom_ang": 1.6, "binding_energy_eV": {"r²SCAN": 203.66, "HSE06": 203.67, "PBEsol": 203.66}, "shifts": [{"from": "free GeCl4's Cl bonded to Ge", "eV": {"r²SCAN": -2.86, "HSE06": -2.86, "PBEsol": -2.84}, "initial-state_part_in_r²SCAN_eV": -1.61, "final-state_part_in_r²SCAN_eV": -1.25}], "in_r²SCAN": {"bader_charge_without_and_with_the_hole_e": [-0.54, 0.11], "species'_gain_of_bader_electrons_with_the_hole": 0.23, "correction_for_the_hole's_images_already_included_eV": 2.68}}, {"line": "Hf 4f7/2", "atom": "Hf5", "which_is": "surface Hf bonded to 6 O, and to Cl of the species", "atoms_like_it_with_itself": 3, "bond_lengths_ang": {"O": [2.01, 2.07, 2.07, 2.14, 2.18, 2.25], "species Cl": [2.73]}, "height_over_the_clean_face's_outermost_heavy_atom_ang": -1.9, "binding_energy_eV": {"r²SCAN": 21.42, "HSE06": 21.4, "PBEsol": 21.04}, "shifts": [{"from": "the substrate's own line", "eV": {"r²SCAN": 0.09, "HSE06": 0.09, "PBEsol": 0.07}, "initial-state_part_in_r²SCAN_eV": 0.05, "final-state_part_in_r²SCAN_eV": 0.04}], "in_r²SCAN": {"bader_charge_without_and_with_the_hole_e": [2.6, 2.73], "correction_for_the_hole's_images_already_included_eV": 2.33}}, {"line": "O 1s", "atom": "O6", "which_is": "surface O bonded to 3 Hf, and to Ge of the species", "atoms_like_it_with_itself": 1, "bond_lengths_ang": {"Hf": [2.14, 2.24, 2.48], "species Ge": [2.03]}, "height_over_the_clean_face's_outermost_heavy_atom_ang": -1.3, "binding_energy_eV": {"r²SCAN": 535.11, "HSE06": 535.12, "PBEsol": 535.24}, "shifts": [{"from": "the substrate's own line", "eV": {"r²SCAN": -0.09, "HSE06": -0.08, "PBEsol": -0.11}, "initial-state_part_in_r²SCAN_eV": -0.02, "final-state_part_in_r²SCAN_eV": -0.07}], "in_r²SCAN": {"bader_charge_without_and_with_the_hole_e": [-1.34, -0.83], "correction_for_the_hole's_images_already_included_eV": 2.4}}, {"line": "O 1s", "atom": "O7", "which_is": "surface O bonded to 3 Hf, and to Ge of the species", "atoms_like_it_with_itself": 1, "bond_lengths_ang": {"Hf": [2.22, 2.25, 2.25], "species Ge": [2.01]}, "height_over_the_clean_face's_outermost_heavy_atom_ang": -1.4, "binding_energy_eV": {"r²SCAN": 535.73, "HSE06": 535.74, "PBEsol": 535.82}, "shifts": [{"from": "the substrate's own line", "eV": {"r²SCAN": 0.52, "HSE06": 0.54, "PBEsol": 0.47}, "initial-state_part_in_r²SCAN_eV": 0.52, "final-state_part_in_r²SCAN_eV": 0.0}], "in_r²SCAN": {"bader_charge_without_and_with_the_hole_e": [-1.35, -0.83], "correction_for_the_hole's_images_already_included_eV": 2.38}}, {"line": "O 1s", "atom": "O8", "which_is": "surface O bonded to 2 H and Hf", "atoms_like_it_with_itself": 1, "bond_lengths_ang": {"H": [0.96, 1.01], "Hf": [2.22]}, "hydrogen_bonds": ["donated to Cl, 1.95 Å from the H"], "height_over_the_clean_face's_outermost_heavy_atom_ang": 0.1, "binding_energy_eV": {"r²SCAN": 538.79, "HSE06": 538.79, "PBEsol": 538.69}, "shifts": [{"from": "the substrate's own line", "eV": {"r²SCAN": 3.59, "HSE06": 3.6, "PBEsol": 3.35}, "initial-state_part_in_r²SCAN_eV": 1.79, "final-state_part_in_r²SCAN_eV": 1.8}], "in_r²SCAN": {"bader_charge_without_and_with_the_hole_e": [-1.33, -0.84], "correction_for_the_hole's_images_already_included_eV": 2.51}}, {"line": "O 1s", "atom": "O9", "which_is": "surface O bonded to 2 Hf, and to Ge of the species", "atoms_like_it_with_itself": 1, "bond_lengths_ang": {"Hf": [2.07, 2.14], "species Ge": [1.82]}, "height_over_the_clean_face's_outermost_heavy_atom_ang": -0.7, "binding_energy_eV": {"r²SCAN": 535.39, "HSE06": 535.41, "PBEsol": 535.52}, "shifts": [{"from": "the substrate's own line", "eV": {"r²SCAN": 0.19, "HSE06": 0.22, "PBEsol": 0.17}, "initial-state_part_in_r²SCAN_eV": -0.03, "final-state_part_in_r²SCAN_eV": 0.22}], "in_r²SCAN": {"bader_charge_without_and_with_the_hole_e": [-1.27, -0.78], "correction_for_the_hole's_images_already_included_eV": 2.43}}], "agreement_of_the_functionals": {"shifts_whose_sign_they_agree_on": 7, "shifts_whose_sign_they_disagree_on": 0, "other_shifts_within_0.1_eV_of_zero_in_one_or_more": 2, "their_mean_span": "0.08 eV, or 4% of the shifts' mean size"}, "clean_face's_top_atoms'_binding_energies_in_r²SCAN_eV": ["O bonded to H and Hf, 0.0 Å deep: 535.96", "Hf bonded to 7 O, 1.9 Å deep: 21.28", "Hf bonded to 7 O, 2.2 Å deep: 21.59", "O bonded to H and 2 Hf, 0.6 Å deep: 536.22", "O bonded to 3 Hf, 1.3 Å deep: 534.75", "O bonded to 3 Hf, 1.2 Å deep: 535.15", "Hf bonded to 6 O, 1.9 Å deep: 21.52", "O bonded to 4 Hf, 2.8 Å deep: 535.51", "O bonded to 3 Hf, 2.0 Å deep: 534.75", "O bonded to 3 Hf, 1.7 Å deep: 535.11", "O bonded to 3 Hf, 3.2 Å deep: 535.19"], "structure": {"about": "In Å, with z along the outward normal. The atoms with lines are numbered, and the rest of the species and the slab's nearest atoms follow.", "cell_ang": [[11.87, 0.0, 0.0], [-4.945, 11.033, 0.0], [0.0, 0.0, 23.0]], "atoms": ["Ge1 0.00 0.00 0.00", "Cl2 -0.30 5.72 0.67", "Cl3 -1.22 1.80 0.94", "Cl4 1.55 -0.37 1.50", "Hf5 -1.37 -1.86 -1.96", "O6 -1.47 0.21 -1.39", "O7 0.71 -1.14 -1.49", "O8 2.42 4.82 0.02", "O9 0.91 1.34 -0.83", "Cl -1.28 -1.72 0.77", "H 2.87 4.26 0.66", "H 1.53 5.12 0.40", "O -1.24 -1.96 -3.96", "Hf 1.98 0.50 -2.39", "O -0.21 -3.56 -2.06", "O -2.61 -3.39 -1.32", "Hf -0.77 2.31 -1.73", "O -3.33 -1.26 -2.70", "Hf 2.47 4.40 -2.15", "Hf 1.79 -3.02 -1.97", "Hf -3.83 0.67 -1.99", "O 0.22 1.36 -3.28", "Hf -0.68 5.69 -1.85", "O 2.90 -1.36 -2.90", "O 4.46 3.96 -1.42", "H -3.30 0.13 0.55", "O -2.58 2.17 -2.86", "O 1.35 6.23 -2.04", "O 0.53 3.84 -1.90", "H 2.34 -3.84 0.48", "O -4.01 0.10 -0.10", "O 2.88 2.42 -2.76", "O 3.77 0.43 -1.31", "O -1.91 4.07 -1.34"]}, "run_times": ["the ground state of a slab in VASP, in PBEsol and then r²SCAN and then HSE06, with its answer to a field (131 atoms): 3,399 s on 16 vCPUs (AMD EPYC).", "a core hole of a slab in VASP, in PBEsol and then r²SCAN and then HSE06, 9 runs (131 atoms): 1,982 to 3,450 s each on 16 vCPUs (AMD EPYC, Intel Xeon)."]}